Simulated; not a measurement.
{"material": "amorphous Ta₈₀Hf₁₄Al₆ oxide", "nominal_atomic_percent": {"Al": 1.78, "Hf": 4.15, "O": 70.33, "Ta": 23.74}, "how_its_cells_were_made": "The learned potential PET-MAD-S 1.6 cooled 6 melts of about 100 atoms (starting temperature 4100 to 4400 K) at 91 to 96 K/ps, with its pressure corrected to DFT's, to 45% of their starting temperature, and then to 300 K in a few ps. VASP, in r²SCAN+rVV10 without spin, then relaxed each glass's atoms and volume at 0 K. Springs kept the hot anions from pairing. So fast a quench leaves more disorder than a real glass has, and the composition may really crystallise or unmix.", "cell": "Number 5 of 6. One cell's values scatter about the glass's.", "atoms_in_the_cell": {"Al": 2, "Hf": 4, "O": 71, "Ta": 24}, "structure": {"method": "A learned potential's quench, last relaxed in r²SCAN+rVV10 by our DFT code.", "cubic_cell_side_angstrom": 11.002, "positions_angstrom": {"Al": [[1.23, 10.24, 4.3], [6.23, 2.5, 10.51]], "Hf": [[0.36, 2.47, 5.48], [9.02, 6.15, 2.07], [4.56, 2.63, 2.53], [9.3, 2.63, 8.54]], "O": [[8.98, 3.34, 2.99], [8.48, 6.42, 5.76], [0.19, 2.34, 7.6], [9.91, 7.98, 7.47], [6.96, 3.67, 5.09], [3.81, 10.25, 5.99], [2.44, 8.99, 4.38], [3.14, 1.34, 1.46], [7.72, 6.74, 9.58], [8.58, 0.75, 7.86], [8.41, 0.43, 3.66], [6.5, 2.0, 2.8], [1.49, 0.02, 2.69], [2.59, 3.4, 2.87], [8.88, 9.3, 9.55], [2.53, 1.31, 8.01], [1.54, 7.62, 8.18], [6.25, 10.25, 2.98], [4.87, 3.25, 0.48], [2.75, 6.46, 4.89], [2.68, 7.68, 10.58], [10.07, 3.74, 10.13], [3.89, 9.66, 8.95], [1.57, 10.83, 10.52], [8.3, 8.55, 3.98], [6.33, 9.06, 10.31], [9.57, 7.44, 0.69], [9.34, 2.42, 5.66], [0.58, 4.31, 4.66], [6.32, 10.53, 8.08], [0.16, 10.45, 7.94], [1.46, 0.62, 5.41], [3.74, 4.05, 8.73], [6.21, 4.33, 9.81], [5.41, 6.49, 4.66], [8.03, 4.64, 1.04], [10.55, 4.92, 1.34], [1.48, 2.95, 9.72], [9.27, 4.89, 8.04], [0.36, 2.68, 1.0], [1.17, 4.88, 7.56], [0.1, 1.88, 3.63], [5.5, 1.53, 9.21], [0.24, 6.0, 9.8], [0.21, 6.74, 5.9], [7.47, 5.81, 3.44], [3.97, 1.45, 4.13], [6.92, 0.75, 5.6], [4.55, 6.48, 9.28], [2.15, 8.8, 1.78], [8.48, 9.51, 6.23], [10.28, 6.79, 3.64], [5.74, 8.93, 5.16], [8.0, 2.64, 10.32], [4.67, 6.17, 0.87], [4.86, 1.95, 6.73], [8.9, 1.38, 1.33], [7.09, 7.15, 1.4], [7.39, 3.04, 7.83], [2.38, 2.93, 6.06], [8.16, 9.74, 1.11], [6.37, 5.66, 7.2], [1.66, 6.19, 2.38], [6.28, 0.78, 0.34], [2.56, 5.03, 0.09], [10.26, 1.23, 9.75], [4.25, 10.16, 0.45], [5.14, 4.54, 2.85], [10.83, 9.36, 4.82], [3.9, 7.69, 6.92], [4.25, 7.59, 2.82]], "Ta": [[1.44, 2.06, 2.38], [2.58, 10.49, 1.05], [5.4, 10.55, 9.8], [2.23, 3.33, 7.92], [3.92, 8.15, 5.12], [4.39, 4.88, 10.35], [0.69, 4.5, 10.85], [9.33, 9.97, 7.92], [0.9, 0.84, 9.04], [7.42, 0.29, 1.83], [3.36, 7.87, 8.76], [7.16, 9.97, 4.62], [6.5, 1.35, 7.41], [3.41, 1.0, 5.85], [1.06, 6.01, 4.27], [2.91, 7.12, 1.39], [9.65, 8.0, 5.29], [0.1, 6.47, 7.92], [5.72, 6.28, 2.61], [9.19, 3.19, 0.87], [8.01, 8.2, 10.97], [7.46, 5.2, 8.61], [6.93, 5.53, 5.33], [8.08, 2.31, 4.22]]}}, "density": {"method": "The volume that VASP's r²SCAN+rVV10 gave after the learned potential's quench.", "known_error": "It was 4% from the measured density (root mean square) in 45 oxide glasses and dense films.", "g_per_cm3": 7.79}, "thermal_conductivity": {"method": "Calculated by the harmonic theory of Allen and Feldman, in r²SCAN+rVV10 without spin, by our plane-wave PAW DFT code. That relaxed the cell's atoms again at its volume, to 0.003 eV/Å, and found its force constants by perturbation theory, at 500 eV and Γ. They were interpolated to 4×4×4 wavevectors, with the long-ranged forces of the Born charges. A mode's diffusivity sums its couplings to the others by the heat flux, and we gave that sum's delta function a Gaussian's standard deviation of 1.1 meV, which is four spacings of the lower half of the modes. The modes have Bose–Einstein statistics, and the structure is frozen at every temperature. Anharmonicity, the long free paths of sound waves, any electrons' heat and a film's interfaces are left out.", "known_error": "It usually reads low, and it failed its check on films. For about 55 bulk oxide glasses at room temperature, it gave a median 0.8 of the measured value, and 0.65 to 1.1 for eight in ten. About a quarter of those were measured as diffusivities, which we multiplied by our own heat capacities. For 19 oxide and nitride films the median was 0.8 too, but that range was 0.5 to 1.6, and it predicted the changes between one laboratory's films no better than assuming none. In–Zn and In–Ga–Zn oxides read 0.45 to 0.75, and no oxide of Hf or Zr could be checked. Other temperatures are nearly unchecked, and the cold values can be much lower still, as Si₃N₄'s was at 100 K.", "at_300_k_w_per_m_k": 0.716, "along_x_y_and_z_at_300_k_w_per_m_k": [0.696, 0.712, 0.74], "by_temperature_w_per_m_k": {"100 K": 0.364, "150 K": 0.496, "200 K": 0.592, "250 K": 0.663, "300 K": 0.716, "400 K": 0.785, "500 K": 0.826, "600 K": 0.851}}, "dielectric_response": {"method": "Perturbation theory in r²SCAN+rVV10 by our DFT code, on a shifted 2×2×2 mesh, with the ions' part from the harmonic modes at Γ. One soft mode can dominate that part in a cell.", "known_error": "These weren't themselves checked against measurements. In 356 oxide cells both constants were a median 2% above those of a method in VASP, whose static constant erred by about 25% against measured oxides. That one was 1.6 to 1.8 times too high for five of nine films with much La or Zr, and only 0.4 to 0.6 of the four highest measured constants, those of Nb₂O₅, SrTa₂O₆, LaLuO₃ and a bismuth borate.", "electronic_dielectric_constant": 4.35, "static_dielectric_constant": 21.4, "mean_born_charges_e": {"Al": 3.29, "Hf": 5.35, "O": -2.48, "Ta": 6.18}}, "run_times": ["r²SCAN+rVV10 relaxation, perturbation theory with a field and Allen–Feldman sums in our DFT code (101 atoms): 639 s on 16 vCPUs (AMD EPYC)."]}